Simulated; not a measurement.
{"formula": "C6H4Cl2N2NiS", "space_group": "Pmma", "property": "band gap and magnetic moments under pressure", "method": {"name": "r²SCAN+rVV10, from cells of slightly less and more volume with the shape and atoms relaxed, at 0 K", "program": "dft", "known_error": "In our tests of r²SCAN on nine mostly stiff crystals without moments, the gap's dE/d ln V was on average 1.0 eV from the measured one and its dE/dP 7 meV per GPa, though a soft crystal's error per GPa can be many times that, and those tests say nothing of a magnet's slopes."}, "notes": ["Its molecules, chains or layers are only weakly bound to one another, so the modulus, and any slope per GPa, is rough.", "The remaining notes are on the crystal's structure and ground state.", "Without a U, the gap in r²SCAN+rVV10 of a compound with moments on an open d shell can be several times too narrow.", "r²SCAN+rVV10 can choose the wrong magnetic order, or give one to a crystal that really has none."], "caution": "Some of these results are doubtful; see the notes after them.", "structure": {"cell": {"a": 12.598, "b": 3.53, "c": 8.707}, "sites": [["Ni", "2a", 0, 0, 0], ["C", "4i", 0.1361, 0, 0.3741], ["C", "4i", 0.1929, 0, 0.2347], ["C", "4i", 0.1937, 0, 0.5074], ["N", "4i", 0.1527, 0, 0.0908], ["H", "4i", 0.0505, 0, 0.3731], ["H", "4i", 0.1525, 0, 0.6166], ["S", "2e", 0.25, 0, 0.9691], ["Cl", "4j", 0.0516, 0.5, 0.8269]], "relaxed_in": "r²SCAN+rVV10", "starting_structure": "a measured one from the Crystallography Open Database"}, "values": {"gap_slope_with_pressure_meV_per_GPa": -94.1, "gap_slope_with_log_volume_eV": 2.16, "least_direct_gap_slope_with_log_volume_eV": 1.28, "log_moment_slope_with_log_volume": -0.05, "hydrostatic_bulk_modulus_GPa": 22.9}, "ground_state": {"method": "r²SCAN+rVV10", "program": "dft", "energy_above_hull_meV_per_atom": 249, "band_gap_eV": 1.54, "magnetic_order": "antiferromagnetic"}, "notes_on_the_results": {"notes": ["With 2% less and more volume (steps of 0.02 in ln V), and the shape and atoms relaxed, in the same magnetic order, the pressure changes by +0.51 and −0.41 GPa, which is a bulk modulus of 22.9 GPa. Each 1% of volume changes a by 0.14%, b by 0.30% and c by 0.56%.", "The r²SCAN+rVV10 gap changes by −45 meV when squeezed and by +42 meV when stretched, so dE/d ln V is 2.16 eV and dE/dP is −94.1 meV per GPa.", "The least direct gap changes by −28 meV when squeezed and by +23 meV when stretched, so its dE/d ln V is 1.28 eV and its dE/dP is −55.9 meV per GPa.", "The integral of the spin density's size, which is 0.14 μB per atom, changes by +0.12% when squeezed and by −0.10% when stretched, so d ln m/d ln V is −0.05.", "Its elastic constants didn't settle whether the structure is mechanically stable, and these results are for it with its symmetry kept."]}, "run_times": {"this_property": ["r²SCAN+rVV10 relaxation in a fixed cell, 6 runs (32 atoms, 96 k-points, spin-polarised): from 28 s (2 steps) to 76 s (7 steps) on 16 vCPUs (AMD EPYC), summing to 4.6 min.", "r²SCAN+rVV10 single point with band energies, 3 runs (32 atoms, 96 k-points, bands at 33 k-points, spin-polarised): 23 to 24 s each on 16 vCPUs (AMD EPYC), summing to 71 s.", "Together these used 92 vCPU-minutes."]}}